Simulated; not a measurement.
{"formula": "BaMgF4", "space_group": "Cmc2_1", "property": "relaxed structure and ground state", "method": {"name": "HSEsol", "program": "dft", "in_general": "The crystal is relaxed with density functional theory in a plane-wave PAW code, using HSEsol, a hybrid of PBEsol with a quarter of exact exchange at short range, with spin. DFT starts from a learned potential's guess (PET-MAD or PET-OMat) where that lies near the starting structure, and from the starting structure too where the guess goes far. A few collinear magnetic orders are tried wherever a moment survives, and the relaxation keeps the starting symmetry unless such an order lowers it. All this is at 0 K, for perfectly ordered crystals, without zero-point energy, spin–orbit coupling, a Hubbard U or long-range dispersion forces. Here r²SCAN relaxes each crystal first and searches its magnetic orders. HSEsol then relaxes it again on a coarser k-mesh, and its energy is corrected to the usual mesh by the change that r²SCAN shows between the two. In HSE06, where we tested it, that leaves an error of about 2 meV per atom in an insulator, and up to 20 in a metal. Where both functionals give a crystal no moments and a gap of over 0.15 eV, and r²SCAN shows that the coarser mesh displaces its structure, that is corrected in the same way.", "caveats": ["HSEsol keeps HSE06's screening length, which HSE06's authors chose partly by its agreement with 13 solids' measured band gaps, and this crystal may have been among them."]}, "structure": {"cell": {"a": 4.072, "b": 14.458, "c": 5.796}, "sites": [["Ba", "4a", 0, 0.15, 0], ["Mg", "4a", 0, 0.4155, 0.0421], ["F", "4a", 0, 0.0786, 0.5548], ["F", "4a", 0, 0.3036, 0.2338], ["F", "4a", 0, 0.3361, 0.7742], ["F", "4a", 0, 0.4727, 0.3576]], "relaxed_in": "HSEsol", "starting_structure": "a measured one from the Crystallography Open Database", "before_relaxation": {"space_group": "Cmc2_1", "cell": {"a": 4.127, "b": 14.515, "c": 5.82}, "sites": [["Ba", "4a", 0, 0.1483, 0], ["Mg", "4a", 0, 0.4145, 0.0342], ["F", "4a", 0, 0.0789, 0.5434], ["F", "4a", 0, 0.3045, 0.2297], ["F", "4a", 0, 0.3347, 0.7692], ["F", "4a", 0, 0.4755, 0.345]]}}, "values": {"volume_Å3_per_atom": 14.22, "density_g_per_cm3": 4.63, "formation_energy_eV_per_atom": -3.898, "band_gap_eV": 9.26, "least_direct_gap_eV": 9.29, "magnetic_order": "none"}, "measured": ["Measured at 250 K: a = 4.127 Å, b = 14.515 Å and c = 5.820 Å (Posse et al., Acta Crystallographica B, 2009; COD 2104451). The relaxed volume is 2.1% smaller. In the measured cell, the relaxed fractional coordinates put every atom within 0.06 Å of its measured place."], "notes_on_the_results": {"notes": ["Relaxed BaMgF₄: space group Cmc2_1, 12 atoms in the primitive cell, 14.22 Å³ per atom, 4.63 g/cm³", "Neighbours: Ba has 11 F at 2.59 to 3.38 Å [2 more F at 3.87 Å]. Mg has 6 F at 1.93 to 2.04 Å [MgF₆ octahedron, angles 80 to 99°]. F1 has 2 Mg at 2.04 Å (174° apart) and 3 Ba (1 at 2.78, 1 at 3.32 and 1 at 3.38 Å). F2 has 1 Mg at 1.96 Å and 3 Ba (1 at 2.60 and 2 at 2.64 Å). F3 has 1 Mg at 1.93 Å and 3 Ba (2 at 2.59 and 1 at 2.99 Å). F4 has 2 Mg at 1.94 and 2.01 Å (148° apart) and 2 Ba at 2.82 Å. The shortest Ba–Mg distance is 3.48 Å and Mg–Mg 3.79 Å.", "Formation energy: −3.898 eV per atom, from bcc Ba (space group Im-3m), hcp Mg (space group P6_3/mmc) and F₂ molecules.", "Magnetism: no moments.", "r²SCAN had relaxed the crystal to 14.48 Å³ per atom.", "Band gap (HSEsol): 9.26 eV, indirect, from a point near k = (0.34, 1, 0.4) to Γ. The least direct gap is 9.29 eV, at Γ. On this structure r²SCAN's gap is 8.09 eV, from a point near k = (0.47, 0.03, 0) to Γ, and its least direct gap is 8.13 eV. Here k is in the reciprocal axes of the conventional cell."]}, "run_times": {"this_calculation": ["r²SCAN single point, 4 runs (12 atoms): from 5 s (36 k-points) to 18 s (48 k-points, spin-polarised) on 4 vCPUs (AMD EPYC), summing to 48 s.", "r²SCAN relaxation (12 atoms, 48 k-points, 8 steps): 29 s on 4 vCPUs (AMD EPYC).", "HSEsol relaxation (12 atoms, 36 k-points, 7 steps): 3.4 min on 16 vCPUs (Intel Xeon).", "r²SCAN single point with band energies, 3 runs (12 atoms, 48 k-points): from 6 s (bands at 11 k-points) to 15 s (bands at 83 k-points) on 4 vCPUs (AMD EPYC), summing to 31 s.", "HSEsol single point with band energies (12 atoms, 36 k-points, bands at 3 k-points): 38 s on 16 vCPUs (AMD EPYC).", "Together these used 72 vCPU-minutes."]}}